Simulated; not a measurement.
{"material": "amorphous SiO₂/largely crystalline HfO₂ with an oxide layer of 50% Nb and 50% Sn", "family": "dipole layers between amorphous silica and largely crystalline hafnia", "design": {"dopant": "Sn", "codopant": "Nb", "share": 50}, "added_cations_1e14_per_cm2": {"Nb": 3.63, "Sn": 3.63}, "method": "Learned potentials made this structure. NEP89 quenched the two films, and PET-MAD relaxed them, and then, with every mass set to 25 u, melted the middle of the stack at 5000 K, held it at 3200 K for 4.5 ps, cooled it to 1400 K in 9 ps and then to 100 K, and relaxed it. r²SCAN at 500 eV (PAW, Γ point, dipole correction) then relaxed it for up to 12 steps, towards 0.12 eV/Å. Atoms tagged 0 stayed where the potentials put them, and those tagged 2 moved as one body. The undoped stacks' and crystalline oxides' values were calculated beforehand in the DFT code, with the same PAW files. A threshold shift is the vacuum step of a blank, which is the same stack with a layer of HfO₂, less this stack's.", "check_against_measurements": "This method missed its check: for six elements, differences between mean shifts were 0.32 V off, where 0.25 was allowed and predicting no change gives 0.44. That supports a large change's direction, and not its size. The other quantities are unchecked. No measured shift was compared for Nb. No measured shift was compared for Sn.", "limits": "There is no silicon channel, gate metal or fixed charge, and the layer was put at the interface by hand. The potentials have no explicit long-range electrostatics. PET-MAD's energies favour large dipoles more than r²SCAN's do, so it probably exaggerates differences between layers. The slab's free faces can set its gap. The melt's height is fixed by an assumed volume for each oxide, which the added thickness mostly repeats.", "note": "This is one small glass. Its step scatters from glass to glass by 0.6 to 1.2 V, depending on the layer, so only the mean of many is a prediction. A state's shares are as the DFT code divides it among the atoms, and another division would give other shares.", "zero_of_the_shifts": "The blank only adds HfO₂ to HfO₂, which should shift nothing, yet its vacuum step lies 0.26 ± 0.05 V from that of the stack with no layer, for an unknown cause. So the zero of these shifts is unsure by about that much, and those from the blank were mostly more negative than the measured ones. This layer's mean shift is negative from the blank and positive from the stack with no layer, so the calculation doesn't show which way it moves a threshold.", "threshold_shift_of_all_cells_V": {"mean": -0.095, "standard_error": 0.073, "cells": 119, "mean_from_the_stack_with_no_layer": 0.182}, "r2SCAN": {"vacuum_step_hafnia_less_silica_eV": -1.157, "slab_gap_eV": 3.334, "highest_filled_state_shares": {"O": 0.95, "Si": 0.0, "Hf": 0.05, "Sn": 0.0, "Nb": 0.0}, "lowest_empty_state_shares": {"O": 0.34, "Si": 0.0, "Hf": 0.09, "Sn": 0.01, "Nb": 0.56}, "threshold_shift_V": 0.192, "largest_force_left_eV_per_angstrom": 0.108, "dopants": {"Nb": {"effective_coordination_number": 5.0, "oxygen_bond_angstrom": 1.936, "share_of_its_oxygens_on_Si": 0.32, "share_of_its_oxygens_on_Hf": 0.5}, "Sn": {"effective_coordination_number": 5.26, "oxygen_bond_angstrom": 2.032, "share_of_its_oxygens_on_Si": 0.35, "share_of_its_oxygens_on_Hf": 0.6}}, "Si_O_Si_bridges": 38, "oxygens_on_one_Si": 20, "O_O_bonds": 0}, "HSE06_on_that_structure": {"vacuum_step_hafnia_less_silica_eV": -1.243, "slab_gap_eV": 4.439}, "structure_from_the_learned_potentials": {"cell_angstrom": [10.5, 10.5, 30.0], "elements": "O Si Si Si O O O Si O O O O O O O Si O O Si Si O O Si O O Si O O Si O Si O Si O Si O O O Si O O O O O Si Si O O O Si O O O O Si O O Si O O O O O Si O Si O Si Si Si O O O O Hf O O O Hf Hf O Hf O Hf Hf O O Hf O O O O Hf O O O O Hf Hf O O O Hf O O Hf O O O O Hf O Hf Hf O O Hf Hf Hf O O O O O O O O O Hf O O Hf Hf Hf Hf O O O O Hf O O O O O Sn O Nb O O O Nb O O O O Sn Nb O O O Sn O O Nb O Sn O O O", "tags": "00010101100101010011101101110001011110000001000010010101011110101100010112121211111222221212111212222222112122211212121121221211112122121122211111111111111111111111111111", "positions_angstrom": [[7.743, 0.365, 5.786], [9.655, 6.299, 8.405], [7.18, 1.645, 6.661], [5.808, 6.672, 11.154], [1.966, 5.513, 5.988], [2.411, 3.439, 9.871], [10.245, 7.582, 7.62], [2.39, 9.798, 10.545], [2.572, 0.915, 10.759], [6.762, 8.245, 5.592], [7.498, 1.3, 8.239], [0.259, 2.321, 10.913], [8.402, 5.485, 7.754], [5.202, 1.236, 18.538], [0.429, 5.288, 8.326], [9.497, 3.052, 11.586], [3.124, 0.401, 7.012], [3.268, 7.054, 7.75], [1.159, 9.555, 13.198], [10.068, 6.953, 14.02], [5.175, 9.086, 13.942], [9.973, 4.476, 6.034], [4.572, 5.081, 13.378], [3.008, 4.742, 13.449], [5.882, 6.712, 7.579], [8.782, 6.023, 11.245], [7.174, 5.829, 11.146], [7.492, 10.286, 10.289], [1.796, 0.036, 7.882], [5.55, 1.588, 6.462], [4.544, 6.226, 8.337], [1.17, 9.422, 11.58], [3.195, 3.532, 8.429], [9.287, 6.796, 9.903], [2.082, 3.911, 19.92], [9.433, 4.565, 11.087], [9.151, 7.512, 15.35], [1.057, 1.199, 8.777], [6.973, 10.341, 8.788], [4.412, 6.795, 5.452], [4.245, 4.676, 7.955], [9.366, 8.758, 5.6], [4.045, 2.17, 8.538], [5.534, 3.769, 13.141], [7.913, 9.271, 6.181], [8.308, 4.665, 6.357], [7.144, 5.593, 5.553], [2.264, 9.379, 8.928], [0.628, 8.15, 13.764], [2.872, 6.86, 6.173], [5.365, 10.351, 8.43], [4.844, 6.434, 9.883], [7.734, 9.245, 7.829], [3.648, 9.096, 11.249], [6.051, 6.814, 5.967], [9.717, 3.018, 13.173], [7.751, 3.126, 6.331], [7.482, 0.81, 11.563], [8.108, 2.26, 11.198], [10.152, 1.694, 15.857], [5.906, 0.787, 12.011], [1.903, 3.441, 7.417], [0.295, 0.338, 13.744], [0.908, 4.65, 6.894], [8.3, 9.096, 18.299], [9.362, 2.058, 17.259], [0.64, 10.018, 6.911], [0.274, 8.526, 6.42], [4.538, 0.976, 7.58], [1.588, 2.033, 10.088], [1.712, 7.989, 5.782], [9.225, 6.744, 12.639], [7.82, 4.937, 14.618], [2.154, 5.748, 22.727], [9.571, 2.291, 20.433], [10.127, 2.253, 22.52], [0.297, 5.628, 14.562], [2.154, 9.248, 22.73], [4.808, 2.296, 20.407], [2.3, 7.362, 19.247], [8.615, 0.35, 20.415], [9.983, 6.067, 19.574], [0.745, 7.526, 20.686], [3.62, 9.247, 24.127], [6.284, 0.504, 23.025], [7.4, 2.255, 22.728], [4.872, 5.753, 22.543], [6.284, 7.502, 23.025], [3.43, 4.174, 20.771], [4.915, 0.501, 24.5], [0.841, 3.475, 20.847], [7.73, 4.004, 24.544], [9.835, 9.298, 20.455], [9.06, 4.323, 19.872], [8.129, 1.017, 17.347], [7.397, 9.254, 22.73], [0.354, 9.632, 18.778], [3.62, 2.247, 24.127], [8.877, 2.252, 24.108], [10.169, 7.503, 24.474], [7.729, 0.505, 24.543], [10.125, 5.752, 22.52], [3.619, 5.747, 24.125], [4.872, 9.253, 22.544], [8.693, 7.539, 20.251], [1.887, 0.528, 19.148], [2.472, 7.497, 24.543], [2.6, 2.606, 19.039], [2.472, 3.997, 24.543], [4.915, 7.499, 24.5], [1.04, 0.498, 23.008], [6.633, 5.766, 19.284], [4.44, 5.898, 16.722], [1.04, 3.997, 23.005], [2.95, 9.246, 18.985], [2.472, 0.497, 24.548], [1.986, 4.736, 15.091], [8.877, 5.751, 24.107], [9.99, 8.569, 17.174], [0.679, 0.548, 20.845], [10.17, 3.999, 24.476], [6.048, 7.558, 20.799], [10.167, 0.502, 24.476], [4.915, 4.001, 24.501], [2.82, 6.448, 15.838], [4.873, 2.254, 22.544], [5.985, 3.969, 21.015], [1.9, 2.573, 14.982], [4.485, 9.342, 20.48], [10.396, 1.882, 18.567], [2.155, 2.246, 22.729], [7.087, 0.404, 18.935], [1.039, 7.498, 23.005], [8.876, 9.252, 24.108], [4.894, 5.68, 20.453], [7.399, 5.753, 22.728], [1.499, 5.277, 19.263], [5.944, 0.511, 20.883], [7.73, 7.502, 24.542], [6.284, 4.003, 23.026], [10.125, 9.252, 22.52], [3.522, 7.484, 20.844], [8.661, 6.498, 17.92], [4.835, 6.273, 12.363], [7.46, 2.068, 14.704], [9.159, 1.384, 14.067], [5.117, 3.687, 18.768], [1.637, 0.79, 15.39], [0.616, 9.792, 16.19], [2.638, 0.962, 17.078], [5.115, 2.525, 15.722], [7.066, 7.624, 18.983], [3.226, 4.206, 16.746], [2.478, 10.134, 14.049], [6.429, 4.619, 16.772], [6.289, 7.247, 17.053], [4.071, 2.5, 17.376], [5.196, 9.52, 12.289], [3.4, 0.641, 20.554], [7.577, 2.329, 19.612], [0.577, 7.166, 18.021], [7.259, 3.992, 18.585], [5.163, 5.489, 14.844], [5.869, 9.164, 18.947], [6.415, 3.559, 14.834], [8.324, 0.141, 12.763], [7.732, 6.162, 16.115], [6.229, 8.214, 11.372], [8.793, 3.572, 17.251], [3.988, 6.365, 18.654]]}, "structure_after_r2SCAN": {"cell_angstrom": [10.5, 10.5, 30.0], "elements": "O Si Si Si O O O Si O O O O O O O Si O O Si Si O O Si O O Si O O Si O Si O Si O Si O O O Si O O O O O Si Si O O O Si O O O O Si O O Si O O O O O Si O Si O Si Si Si O O O O Hf O O O Hf Hf O Hf O Hf Hf O O Hf O O O O Hf O O O O Hf Hf O O O Hf O O Hf O O O O Hf O Hf Hf O O Hf Hf Hf O O O O O O O O O Hf O O Hf Hf Hf Hf O O O O Hf O O O O O Sn O Nb O O O Nb O O O O Sn Nb O O O Sn O O Nb O Sn O O O", "tags": "00010101100101010011101101110001011110000001000010010101011110101100010112121211111222221212111212222222112122211212121121221211112122121122211111111111111111111111111111", "positions_angstrom": [[7.743, 0.365, 5.786], [9.655, 6.299, 8.405], [7.18, 1.645, 6.661], [5.706, 6.398, 11.2], [1.966, 5.513, 5.988], [2.41, 3.385, 9.88], [10.245, 7.582, 7.62], [2.378, 9.707, 10.566], [2.499, 0.82, 10.816], [6.762, 8.245, 5.592], [7.498, 1.3, 8.239], [0.266, 2.22, 10.972], [8.402, 5.485, 7.754], [4.824, 0.631, 18.517], [0.429, 5.288, 8.326], [9.448, 2.859, 11.614], [3.124, 0.401, 7.012], [3.268, 7.054, 7.75], [0.945, 9.17, 13.158], [9.796, 6.564, 14.006], [4.925, 9.156, 14.011], [9.973, 4.476, 6.034], [4.394, 4.58, 13.346], [2.817, 4.271, 13.414], [5.882, 6.712, 7.579], [8.649, 5.798, 11.18], [7.064, 5.58, 10.937], [7.401, 10.106, 10.288], [1.796, 0.036, 7.882], [5.55, 1.588, 6.462], [4.544, 6.226, 8.337], [1.169, 9.165, 11.553], [3.195, 3.532, 8.429], [9.268, 6.666, 9.941], [1.63, 3.303, 19.909], [9.353, 4.361, 11.091], [8.858, 7.003, 15.373], [1.057, 1.199, 8.777], [6.973, 10.341, 8.788], [4.412, 6.795, 5.452], [4.245, 4.676, 7.955], [9.366, 8.758, 5.6], [4.045, 2.17, 8.538], [5.302, 3.224, 13.194], [7.913, 9.271, 6.181], [8.308, 4.665, 6.357], [7.144, 5.593, 5.553], [2.264, 9.379, 8.928], [0.306, 7.788, 13.667], [2.872, 6.86, 6.173], [5.365, 10.351, 8.43], [4.774, 6.477, 9.887], [7.734, 9.245, 7.829], [3.694, 9.054, 11.216], [6.051, 6.814, 5.967], [9.602, 2.746, 13.213], [7.751, 3.126, 6.331], [7.39, 0.633, 11.553], [8.092, 2.039, 11.186], [9.885, 1.229, 15.895], [5.824, 0.672, 11.977], [1.903, 3.441, 7.417], [0.079, -0.043, 13.699], [0.908, 4.65, 6.894], [7.932, 8.433, 18.366], [9.008, 1.434, 17.281], [0.64, 10.018, 6.911], [0.274, 8.526, 6.42], [4.538, 0.976, 7.58], [1.587, 1.98, 10.116], [1.712, 7.989, 5.782], [8.898, 6.412, 12.662], [7.591, 4.365, 14.694], [1.665, 5.114, 22.729], [9.126, 1.662, 20.449], [9.638, 1.619, 22.522], [0.086, 5.247, 14.467], [1.666, 8.615, 22.732], [4.405, 1.67, 20.399], [1.861, 6.766, 19.226], [8.18, -0.277, 20.408], [9.552, 5.44, 19.601], [0.3, 6.913, 20.683], [3.131, 8.614, 24.129], [5.796, -0.129, 23.027], [6.911, 1.622, 22.73], [4.383, 5.12, 22.545], [5.796, 6.869, 23.028], [2.971, 3.574, 20.762], [4.426, -0.132, 24.502], [0.394, 2.863, 20.845], [7.242, 3.371, 24.546], [9.408, 8.674, 20.446], [8.599, 3.695, 19.905], [7.884, 0.274, 17.345], [6.908, 8.62, 22.732], [-0.048, 9.072, 18.788], [3.131, 1.613, 24.129], [8.388, 1.619, 24.11], [9.68, 6.869, 24.477], [7.24, -0.128, 24.545], [9.636, 5.118, 22.522], [3.13, 5.114, 24.127], [4.383, 8.619, 22.546], [8.25, 6.893, 20.294], [1.474, -0.043, 19.159], [1.983, 6.863, 24.546], [2.16, 2.03, 19.005], [1.983, 3.364, 24.545], [4.426, 6.865, 24.502], [0.551, -0.136, 23.01], [6.164, 5.153, 19.308], [4.128, 5.346, 16.717], [0.551, 3.364, 23.007], [2.526, 8.648, 18.989], [1.983, -0.136, 24.55], [1.719, 4.238, 15.002], [8.388, 5.118, 24.11], [9.63, 8.103, 17.162], [0.241, -0.08, 20.858], [9.682, 3.366, 24.478], [5.586, 6.949, 20.808], [9.679, -0.131, 24.478], [4.426, 3.368, 24.503], [2.534, 5.916, 15.804], [4.384, 1.621, 22.546], [5.536, 3.346, 21.014], [1.641, 2.061, 14.981], [4.052, 8.726, 20.473], [10.015, 1.288, 18.604], [1.666, 1.613, 22.731], [6.695, -0.224, 18.904], [0.55, 6.865, 23.007], [8.387, 8.618, 24.11], [4.416, 5.066, 20.451], [6.91, 5.119, 22.73], [1.048, 4.671, 19.243], [5.505, -0.12, 20.874], [7.241, 6.868, 24.544], [5.796, 3.37, 23.028], [9.636, 8.619, 22.522], [3.064, 6.854, 20.828], [8.224, 5.764, 17.989], [4.737, 5.683, 12.257], [7.254, 1.566, 14.741], [9.002, 1.096, 14.048], [4.708, 3.082, 18.767], [1.352, 0.287, 15.415], [0.275, 9.303, 16.184], [2.319, 0.398, 17.105], [4.84, 1.942, 15.749], [6.656, 6.998, 19.029], [2.937, 3.65, 16.67], [2.21, 9.631, 14.126], [6.071, 4.068, 16.79], [5.961, 6.695, 17.059], [3.714, 1.93, 17.36], [5.195, 9.38, 12.343], [2.974, 0.051, 20.546], [7.146, 1.693, 19.576], [0.115, 6.629, 18.017], [6.859, 3.408, 18.615], [4.934, 5.029, 14.822], [5.466, 8.546, 18.957], [6.136, 3.006, 14.901], [8.157, -0.132, 12.74], [7.411, 5.617, 16.138], [6.154, 7.848, 11.738], [8.345, 2.901, 17.283], [3.554, 5.773, 18.628]]}, "run_times": ["melt and quench of 2 cells with the learned potential PET-MAD, 64 runs (170 atoms): 2,131 to 8,545 s each on 4 vCPUs (AMD EPYC, Intel Xeon).", "r²SCAN relaxation, 128 runs (170 atoms): 104 to 881 s each on 16 vCPUs (AMD EPYC, Intel Xeon).", "HSE06 single point, 3 runs (170 atoms): 659 to 1,040 s each on 16 vCPUs (AMD EPYC, Intel Xeon)."]}